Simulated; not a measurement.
{"formula": "C5H18N2O21Se6V3", "space_group": "P1", "property": "magnetic ordering temperature, exchange couplings and magnons", "method": {"name": "r²SCAN+U+rVV10 (U = 1 eV on V) fit to collinear orders' energies, with a classical Monte Carlo", "program": "The DFT code and UppASD 6.0.2", "known_error": "On oxides and fluorides with a U it was mostly too low, and came within a quarter of the measured ordering temperature for 7 of 9 in our first test but only 1 of 11 in a second, where it gave 0.1 to 2 times the measured one, and it was far too high for a ferromagnetic iodide."}, "notes": ["These values belong to the calculated collinear order, which may well not be the real one, and another order would have others.", "The couplings are from the energies of collinear orders, with the relaxed crystal held. 14 runs were made, in cells of up to 110 atoms. The k-meshes have 12 to 18 points.", "The model leaves out anisotropy, which can hold a collinear order against a small gain.", "The Curie–Weiss temperature is much rougher than an ordering temperature, and can have the wrong sign where couplings compete.", "A coupling's neighbours are the number of such pairs that an atom of its first site has, on average.", "With the same couplings, quantum spins S would have mean-field and Curie–Weiss temperatures (S + 1)/S times as large as these classical ones.", "With a U the couplings and magnons may still be too strong. Classical spins order too low, which can hide that in the temperature.", "An element's sites are numbered as they come in the structure.", "The remaining notes are on the crystal's structure and ground state.", "r²SCAN+U+rVV10 can choose the wrong magnetic order, or give one to a crystal that really has none.", "A U can give moments to a compound with one d electron that really has none, as it does the metal SrVO₃, and VO₂, whose ions really pair."], "caution": "Some of these results are doubtful; see the notes after them.", "values": {"curie_temperature_K": null, "mean_field_temperature_K": null, "curie_weiss_temperature_K": 0.84, "model_keeps_the_order": false, "magnon_bandwidth_meV": null, "mean_spins_with_what_they_induce_μB": {"V1": 1.0, "V2": 1.0, "V3": 1.0}, "chief_couplings": [{"pair": "V1–V2", "distance_Å": 4.87, "neighbours": 1, "J_meV": 0.06}, {"pair": "V1–V2", "distance_Å": 6.1, "neighbours": 1, "J_meV": 0.27}, {"pair": "V1–V3", "distance_Å": 5.23, "neighbours": 1, "J_meV": 0.03}, {"pair": "V1–V3", "distance_Å": 5.24, "neighbours": 1, "J_meV": -0.21}, {"pair": "V2–V3", "distance_Å": 5.51, "neighbours": 1, "J_meV": 0.18}]}, "structure": {"cell": {"a": 7.931, "b": 8.846, "c": 9.074, "alpha": 94.06, "beta": 108.4, "gamma": 103}, "sites": [["N", "1a", -0.0011, 0.0005, 0.0004], ["N", "1a", 0.0796, 0.7396, 0.1537], ["H", "1a", 0.0261, 0.6494, 0.0586], ["H", "1a", 0.0476, 0.0921, 0.0933], ["H", "1a", 0.1051, 0.0651, 0.6062], ["H", "1a", 0.1004, 0.8523, 0.8793], ["H", "1a", 0.1181, 0.1423, 0.3866], ["H", "1a", 0.1338, 0.6924, 0.2528], ["H", "1a", 0.2597, 0.0334, 0.9787], ["H", "1a", 0.2935, 0.9464, 0.238], ["H", "1a", 0.3306, 0.8022, 0.1135], ["H", "1a", 0.5812, 0.8599, 0.0377], ["H", "1a", 0.6556, 1.0169, 0.9422], ["H", "1a", 0.7469, 0.0339, 0.1505], ["H", "1a", 0.7922, 0.7909, 0.9183], ["H", "1a", 0.8191, 0.7094, 0.1773], ["H", "1a", 0.9206, 0.6752, 0.5614], ["H", "1a", 0.8938, 0.5923, 0.7787], ["H", "1a", 0.9449, 0.045, 0.8993], ["H", "1a", 0.9803, 0.8893, 0.2756], ["V", "1a", 0.2678, 0.6151, 0.5808], ["V", "1a", 0.5027, 0.4321, 0.081], ["V", "1a", 0.7549, 0.1266, 0.5817], ["C", "1a", 0.1533, 0.936, 0.9877], ["C", "1a", 0.2296, 0.8611, 0.1304], ["C", "1a", 0.6983, 0.9534, 0.0401], ["C", "1a", 0.8468, 0.8788, 0.024], ["C", "1a", 0.9265, 0.8052, 0.1675], ["O", "1a", 0.026, 0.1542, 0.7069], ["O", "1a", 0.1065, 0.1985, 0.2951], ["O", "1a", 0.1474, 0.0147, 0.5242], ["O", "1a", 0.2156, 0.388, 0.6109], ["O", "1a", 0.2513, 0.5103, 0.346], ["O", "1a", 0.2605, 0.6955, 0.742], ["O", "1a", 0.3059, 0.3131, 0.1459], ["O", "1a", 0.3213, 0.8127, 0.4848], ["O", "1a", 0.3618, 0.2924, 0.8757], ["O", "1a", 0.471, 0.6005, 0.0516], ["O", "1a", 0.4831, 0.1129, 0.5266], ["O", "1a", 0.5395, 0.6283, 0.6372], ["O", "1a", 0.6546, 0.4629, 0.3052], ["O", "1a", 0.7034, 0.9276, 0.6745], ["O", "1a", 0.7199, 0.4092, 0.0313], ["O", "1a", 0.7571, 0.0519, 0.4161], ["O", "1a", 0.7731, 0.2283, 0.818], ["O", "1a", 0.8107, 0.3545, 0.5549], ["O", "1a", 0.8756, 0.7224, 0.6428], ["O", "1a", 0.9085, 0.5388, 0.8724], ["O", "1a", 0.9973, 0.5864, 0.4552], ["Se", "1a", 0.1659, 0.3434, 0.775], ["Se", "1a", 0.3195, 0.3458, 0.3382], ["Se", "1a", 0.3665, 0.9815, 0.6095], ["Se", "1a", 0.6574, 0.7564, 0.5526], ["Se", "1a", 0.6994, 0.3878, 0.8366], ["Se", "1a", 0.8486, 0.4018, 0.3867]], "relaxed_in": "r²SCAN+U+rVV10 (U = 1 eV on V)", "starting_structure": "a measured one from the Crystallography Open Database"}, "ground_state": {"method": "r²SCAN+U+rVV10", "program": "dft", "energy_above_hull_meV_per_atom": 268, "magnetic_order": "ferromagnetic", "kind_of_order_is_decided_in_this_method": false}, "notes_on_the_results": {"notes": ["They are fitted to E = −Σ J e·e over pairs of unit vectors, so a positive J favours parallel spins. There are 7 couplings, out to 6.1 Å, which take in those of longer bonds. Of the couplings, 2 are too small to tell from none, and taken as none. The fit misses the energies by 0.02 meV per spin, where those energies span 0.44 meV per spin. One of the orders lies 0.09 meV per spin below the calculated order.", "All of one atom's couplings add up to: V1 +0.15, V2 +0.51, V3 0.00 meV.", "Cooled in UppASD, the model ends in a spiral or canted state, 0.14 meV per spin below this order. That gain is 56.5% of the cooled state's energy. In that state the V1–V3 pairs at 5.24 Å that are parallel in this order have a mean cosine of −1.00.", "In a classical Monte Carlo (UppASD) the cooled state orders at 0.47 K, against 2.0 K in mean field. Since that state isn't the collinear order that was calculated, neither of its temperatures is given as a value. In one direction its order has next to no stiffness, since its layers or chains are hardly coupled or since couplings cancel, and a lone layer or chain of such spins never quite orders. So the Monte Carlo's figure is only an estimate: the temperature at which the order spreads across the finite sample that was simulated, or across one of its layers. Whether and where the real crystal orders would depend on its anisotropy and on quantum fluctuations, which are left out.", "The remaining notes are on the crystal's structure and ground state.", "The magnetic order is undecided, since the lowest states are too close to rank with confidence."]}, "run_times": {"this_property": ["r²SCAN+U+rVV10 single point, 14 runs (spin-polarised): from 31 s (55 atoms, 18 k-points) to 67 s (110 atoms, 12 k-points) on 16 vCPUs (AMD EPYC), summing to 11 min.", "UppASD, classical Heisenberg Monte Carlo temperature scan with the model's ground state (3 spins and 5 couplings per cell, supercells of some thousands of spins): 79 s on 16 vCPUs (Intel Xeon).", "Together these used 3.2 vCPU-hours."]}}